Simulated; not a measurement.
{"formula": "MgIn2I6", "space_group": "R3", "property": "electric field gradients and quadrupole couplings", "method": {"name": "r²SCAN+rVV10", "program": "dft", "known_error": "In our tests on 74 crystals, 83 quadrupole couplings of various elements lay typically 10% from the measured ones, and within 25% four times in five, though small ones can be far off."}, "notes": ["The gradients are for atoms at rest. Vzz is the tensor's principal value of largest size. A coupling is the size of eQVzz/h, for the isotope's tabulated quadrupole moment Q (Stone, IAEA, INDC(NDS)-0833, 2021). A site's number counts its element's sites in the structure's order.", "Spin–orbit coupling is left out, which can move the gradients at and beside In and I. In our tests it moved some heavy elements' by next to nothing, and Bi's in Bi₂Se₃ by over half.", "The remaining notes are on the crystal's structure and ground state.", "The gap of a halide in r²SCAN+rVV10 is typically 25 to 35% too narrow, by our tests."], "caution": "Some of these results are doubtful; see the notes after them.", "structure": {"cell": {"a": 7.431, "c": 22.607}, "sites": [["Mg", "3a", 0, 0, 0], ["In", "3a", 0, 0, 0.3332], ["In", "3a", 0, 0, 0.5103], ["I", "9b", 0.0019, 0.3388, 0.7374], ["I", "9b", 0.0019, 0.6259, 0.5886]], "relaxed_in": "r²SCAN+rVV10", "starting_structure": "a calculated one from the Alexandria database"}, "values": {"sites": {"Mg": {"Vzz_1e21_V_per_m2": 0.029, "asymmetry": 0.0, "isotope": "25Mg", "quadrupole_coupling_size_MHz": 0.137, "highest_NQR_line_MHz": 0.041}, "In1": {"Vzz_1e21_V_per_m2": -0.032, "asymmetry": 0.0, "isotope": "115In", "quadrupole_coupling_size_MHz": 0.604, "highest_NQR_line_MHz": 0.101}, "In2": {"Vzz_1e21_V_per_m2": -1.02, "asymmetry": 0.0, "isotope": "115In", "quadrupole_coupling_size_MHz": 19.0, "highest_NQR_line_MHz": 3.17}, "I1": {"Vzz_1e21_V_per_m2": 32.7, "asymmetry": 0.85, "Vzz_axis": "at 70° to its shortest bond (to Mg)", "isotope": "127I", "quadrupole_coupling_size_MHz": 544, "highest_NQR_line_MHz": 147}, "I2": {"Vzz_1e21_V_per_m2": 29.7, "asymmetry": 0.99, "isotope": "127I", "quadrupole_coupling_size_MHz": 494, "highest_NQR_line_MHz": 131}}}, "ground_state": {"method": "r²SCAN+rVV10", "program": "dft", "energy_above_hull_meV_per_atom": 51, "magnetic_order": "none"}, "notes_on_the_results": {"notes": ["By Löwdin's projections, I1's p orbital along the axis of Vzz holds 1.62 electrons, and the two across it 1.86 each on average; I2's p orbital along the axis of Vzz holds 1.60 electrons, and the two across it 1.87 each on average. These counts move charge from anions to cations, so they compare only between sites with like neighbours, and to about 0.03 electron. In our tests such counts followed large changes of a gradient, but not always those of about 10%.", "Where the asymmetry is near 1, Vzz's sign and axis say little."]}, "run_times": {"this_property": ["r²SCAN+rVV10 single point with electric field gradients (9 atoms, 100 k-points): 72 s on 4 vCPUs (Intel Xeon).", "r²SCAN+rVV10 single point (9 atoms, 100 k-points): 83 s on 4 vCPUs (Intel Xeon).", "Together these used 10 vCPU-minutes."]}}